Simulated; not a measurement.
{"formula": "NbCoIrAl", "space_group": "F-43m", "property": "optical response and colour of a metal", "method": {"name": "r²SCAN", "program": "dft", "known_error": "In our tests on 21 metals, its reflectance near 633 nm missed the measured one by 4 percentage points in the median, but by 19 to 28 in copper, TiN and AuAl₂, and in an earlier test by 38 in VN."}, "notes": ["The spectrum is that of independent particles, without local fields or spin–orbit coupling. The free electrons' damping isn't calculated, but taken as 0.1 eV. The transitions between bands are smeared by 0.1 eV, and their lifetimes, which would smooth peaks and dips, are left out.", "A reflectance is a flat surface's at normal incidence, and the colour is that of its mirror reflection in daylight. They and ε are means over polarisations. The film is free-standing and has that mean ε, and the sunlight is AM1.5G. The sphere is far smaller than the wavelength, and a value for a range is a mean over photon energy. The dip is the lowest clear local minimum from 390 to 750 nm, and its place is only rough.", "These are the figures of the magnetic order that is given, and can change much with that order. The plasma energy and colour can be far off if the moments are false.", "The remaining notes are on the crystal's structure and ground state.", "r²SCAN can give a metal moments that are too large, or that the real one lacks, and can choose the wrong order."], "caution": "Some of these results are doubtful; see the notes after them.", "structure": {"cell": {"a": 6.128}, "sites": [["Nb", "4a", 0, 0, 0], ["Co", "4c", 0.25, 0.25, 0.25], ["Ir", "4d", 0.75, 0.75, 0.75], ["Al", "4b", 0.5, 0.5, 0.5]], "relaxed_in": "r²SCAN", "starting_structure": "a calculated one from the Open Quantum Materials Database"}, "values": {"unscreened_plasma_energy_of_free_electrons_eV": null, "lowest_plasmon_eV": null, "interband_onset_eV": 0.83, "reflectance_percent": {"450 nm": 55, "550 nm": 49, "633 nm": 54, "650 nm": 55}, "permittivity_at_633_nm": {"ε1": 20, "ε2": 27}, "dip_in_reflectance": {"wavelength_nm": 560, "reflectance_percent": 48}, "interband_ε2": {"0.5 eV": 0.03, "0.75 eV": 0.16, "1 eV": 8.0, "1.25 eV": 13, "1.5 eV": 13, "2 eV": 26, "3 eV": 32, "5 eV": 13}, "colour_CIELAB": {"L*": 76, "a*": 3, "b*": -5, "C*": 6}, "sunlight_absorbed_by_an_opaque_piece_percent": 48, "daylight_through_a_10_nm_film_percent": 18, "absorption_of_a_small_sphere_in_water_um2_per_um3": {"400 to 700 nm": 5.8, "700 to 1350 nm": 1.3}, "mean_interband_ε2_from_800_to_2500_nm": 7.2}, "ground_state": {"method": "r²SCAN", "program": "dft", "energy_above_hull_meV_per_atom": 0, "magnetic_order": "ferromagnetic"}, "notes_on_the_results": {"notes": ["In this method it is a semimetal, whose few free carriers depend on how the Fermi level is smeared. Their plasma energy comes out about 0.7 eV, which is too rough to count as a value, and the plasmon gets none either.", "Up to 8 eV, the mean ε₂ of the transitions between bands has local peaks of 28 at 1.9 eV and 33 at 2.9 eV. It first reaches 1 at 0.83 eV.", "Between 0.5 and 5 eV, a small sphere of it in water absorbs with its most prominent peak at 2.12 eV, where its cross-section for each volume is 5.7 μm² per μm³ and ε is 16 + 20i. By 5 eV that cross-section has risen further, to 40. The sphere's plasmon needs ε₁ near −3.5 and a small ε₂."]}, "run_times": {"this_property": ["r²SCAN single point with independent-particle optics (4 atoms, 16×16×16 k-mesh, 61 bands, k·p interpolation between the k-points, spin-polarised): 89 s on 4 vCPUs (AMD EPYC)."]}}